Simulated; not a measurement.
{"formula": "K4SnBr6", "space_group": "R-3c", "property": "Bader charges", "method": {"name": "r²SCAN+rVV10, with Bader's analysis of the density", "program": "our DFT code", "known_error": "In our tests on over 100 crystals, our DFT code's and VASP's mean charges of an element differed by 0.01 e in the median, and by about 0.3 e at most, in perchlorates, where our DFT code's match a calculation with all the electrons."}, "notes": ["A Bader charge is not an oxidation state: in a salt it's usually smaller, and in an alloy it also counts how the atoms share the space.", "Our own script averages the atoms' charges, and gives any maximum of the density on a bond between two like atoms of a non-metal or metalloid to those atoms.", "The values leave out spin–orbit coupling.", "The remaining notes are on the crystal's structure and ground state.", "The gap of a halide in r²SCAN+rVV10 is typically 25 to 35% too narrow, by our tests.", "With spin–orbit coupling a gap in r²SCAN+rVV10 is usually too narrow, so it needn't be nearer the real one than the gap without."], "structure": {"cell": {"a": 12.849, "c": 15.661}, "sites": [["K", "6a", 0, 0, 0.25], ["K", "18e", 0.3847, 0, 0.25], ["Sn", "6b", 0, 0, 0], ["Br", "36f", 0.0346, 0.2017, 0.3903]], "relaxed_in": "r²SCAN+rVV10", "starting_structure": "a calculated one from the Alexandria database"}, "values": {"mean_charges_e": {"K": 0.85, "Sn": 1.14, "Br": -0.76}, "mean_basin_volumes_Å3": {"K": 22.3, "Sn": 22.3, "Br": 42.2}}, "ground_state": {"method": "r²SCAN+rVV10", "program": "our DFT code", "energy_above_hull_meV_per_atom": 15, "magnetic_order": "none"}, "notes_on_the_results": {"notes": ["The basins leave out 2% of the cell, where the density is under 0.001 electrons per bohr³."]}, "run_times": {"this_property": ["Our DFT code, r²SCAN+rVV10 single point with Bader charges (22 atoms, 54 k-points): 10 s on 16 vCPUs (AMD EPYC)."]}}